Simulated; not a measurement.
{"formula": "ZnSc2Se4", "space_group": "Fd-3m", "property": "phonon spectrum", "method": {"name": "harmonic phonons by finite displacements in r²SCAN", "program": "The DFT code for the forces and phonopy 4.13 for the interpolation, with our own scripts for the force constants and sums", "known_error": "In our tests of r²SCAN on insulators without moments, the highest optical frequency at Γ, without any longitudinal shift, was typically 1.3% from the measured one (91 crystals) and the entropy at 298 K 1.2% (62), with nine in ten within about 6 and 4%, but one soft polar mode was 30% too low."}, "notes": ["The force constants are from frozen waves at 3 distinct wavevectors, on a superlattice that is at least 15 Å across.", "The LO–TO splitting is from Born charges and ε∞ found by perturbation theory with r²SCAN.", "The sums over the modes are given whether or not the crystal survives to each temperature, and leave out anharmonicity and thermal expansion.", "An instability between the calculated wavevectors could be missed, as could a weak one to a uniform strain.", "The Debye temperature is that of a Debye spectrum with the same mean frequency, and can lie far from the usual one, which rests on the sound waves.", "The dispersion's lines are in the reciprocal axes of the conventional cell, and run from Γ up to the wave that doubles the primitive cell. A point with * is interpolated, which is least sure for the lowest branches, and can make a real mode imaginary. At ζ = 0 the longitudinal modes have their shift for that direction."], "structure": {"origin_choice": 2, "cell": {"a": 10.999}, "sites": [["Zn", "8a", 0.125, 0.125, 0.125], ["Sc", "16d", 0.5, 0.5, 0.5], ["Se", "32e", 0.2545, 0.2545, 0.2545]], "relaxed_in": "r²SCAN", "starting_structure": "a calculated one from the Materials Project"}, "values": {"has_imaginary_modes": false, "highest_frequency_cm-1": 309, "optical_frequencies_at_gamma_cm-1": [75, 75, 75, 82, 82, 82, 110, 110, 110, 111, 111, 124, 124, 124, 127, 127, 162, 162, 162, 181, 181, 181, 190, 190, 190, 190, 196, 196, 196, 201, 201, 202, 202, 202, 219, 287, 287, 287, 308], "frequencies_at_zone_boundary_cm-1": {"L": [48, 48, 64, 64, 69, 84, 84, 92, 102, 102, 110, 118, 119, 126, 126, 130, 130, 130, 133, 133, 159, 159, 170, 183, 183, 189, 191, 195, 195, 197, 197, 200, 200, 214, 226, 226, 226, 255, 255, 271, 276, 309], "X": [64, 64, 64, 64, 91, 91, 91, 91, 96, 96, 113, 113, 117, 117, 127, 127, 132, 132, 136, 136, 156, 156, 173, 173, 183, 183, 190, 190, 197, 197, 199, 199, 222, 222, 228, 228, 253, 253, 259, 259, 272, 272]}, "dispersion_cm-1": {"(ζ, 0, 0)": {"ζ = 0": [0, 0, 0, 75, 75, 75, 82, 82, 84, 110, 110, 110, 111, 111, 124, 124, 124, 127, 127, 162, 162, 162, 181, 181, 181, 190, 190, 190, 190, 196, 196, 201, 201, 202, 202, 202, 219, 255, 287, 287, 308, 308], "ζ = 1/2*": [40, 40, 67, 72, 72, 82, 86, 87, 87, 91, 106, 109, 109, 126, 127, 130, 130, 130, 132, 155, 158, 158, 173, 182, 182, 185, 192, 192, 193, 199, 200, 200, 209, 210, 210, 215, 223, 258, 276, 276, 293, 294], "ζ = 1": [64, 64, 64, 64, 91, 91, 91, 91, 96, 96, 113, 113, 117, 117, 127, 127, 132, 132, 136, 136, 156, 156, 173, 173, 183, 183, 190, 190, 197, 197, 199, 199, 222, 222, 228, 228, 253, 253, 259, 259, 272, 272]}, "(ζ, ζ, 0)": {"ζ = 0": [0, 0, 0, 75, 75, 75, 82, 82, 84, 110, 110, 110, 111, 111, 124, 124, 124, 127, 127, 162, 162, 162, 181, 181, 181, 190, 190, 190, 190, 196, 196, 201, 201, 202, 202, 202, 219, 255, 287, 287, 308, 308], "ζ = 1/2*": [45, 58, 68, 74, 77, 86, 86, 89, 90, 92, 97, 113, 124, 128, 129, 130, 130, 131, 132, 144, 149, 159, 175, 182, 183, 187, 191, 192, 192, 196, 200, 200, 212, 212, 218, 224, 225, 256, 264, 267, 283, 298], "ζ = 1": [64, 64, 64, 64, 91, 91, 91, 91, 96, 96, 113, 113, 117, 117, 127, 127, 132, 132, 136, 136, 156, 156, 173, 173, 183, 183, 190, 190, 197, 197, 199, 199, 222, 222, 228, 228, 253, 253, 259, 259, 272, 272]}, "(ζ, ζ, ζ)": {"ζ = 0": [0, 0, 0, 75, 75, 75, 82, 82, 84, 110, 110, 110, 111, 111, 124, 124, 124, 127, 127, 162, 162, 162, 181, 181, 181, 190, 190, 190, 190, 196, 196, 201, 201, 202, 202, 202, 219, 255, 287, 287, 308, 308], "ζ = 1/4*": [30, 30, 65, 72, 73, 73, 85, 85, 91, 97, 97, 108, 124, 124, 127, 128, 128, 129, 129, 152, 161, 161, 175, 182, 182, 188, 189, 193, 193, 198, 198, 200, 200, 207, 207, 210, 223, 260, 275, 275, 296, 308], "ζ = 1/2": [48, 48, 64, 64, 69, 84, 84, 92, 102, 102, 110, 118, 119, 126, 126, 130, 130, 130, 133, 133, 159, 159, 170, 183, 183, 189, 191, 195, 195, 197, 197, 200, 200, 214, 226, 226, 226, 255, 255, 271, 276, 309]}}, "density_of_states": {"bin_width_cm-1": 20, "percent_of_modes": [0, 1, 3, 8, 13, 5, 17, 5, 4, 20, 7, 6, 2, 6, 2, 1]}, "mean_frequency_cm-1": 159, "mean_frequency_by_element_cm-1": {"Zn": 134, "Sc": 201, "Se": 144}, "debye_temperature_of_the_mean_frequency_K": 305, "widest_gap_cm-1": 8, "branch_groups": [{"branches": 22, "range_cm-1": [0, 162], "kinetic_energy_percent": {"Se": 71, "Zn": 17, "Sc": 12}}, {"branches": 20, "range_cm-1": [170, 309], "kinetic_energy_percent": {"Sc": 47, "Se": 42, "Zn": 11}}], "zero_point_energy_meV_per_atom": 29.6, "vibrational_free_energy_meV_per_atom": {"50 K": 29, "100 K": 25, "200 K": 5, "298 K": -26, "600 K": -163, "1000 K": -406}, "vibrational_entropy_J_per_K_mol_atoms": {"50 K": 3.6, "100 K": 11.9, "200 K": 25.5, "298 K": 34.7, "600 K": 51.6, "1000 K": 64.2}, "isochoric_heat_capacity_J_per_K_mol_atoms": {"50 K": 7.6, "100 K": 16.3, "200 K": 22.1, "298 K": 23.6, "600 K": 24.6, "1000 K": 24.8}, "isochoric_specific_heat_at_298_K_J_per_g_K": 0.35, "mean_on_site_force_constant_N_per_m": {"Zn": 81, "Sc": 120, "Se": 111}, "rms_displacement_along_one_axis_at_298_K_Å": {"Zn": 0.105, "Sc": 0.097, "Se": 0.092}, "rms_displacement_along_one_axis_at_0_K_Å": {"Zn": 0.048, "Sc": 0.048, "Se": 0.042}}, "ground_state": {"method": "r²SCAN", "program": "dft", "energy_above_hull_meV_per_atom": 14, "magnetic_order": "none"}, "notes_on_the_results": {"notes": ["The optical frequencies at Γ are without the shift of the longitudinal modes, which takes none above the highest.", "The zone's boundary is listed only where a wave doubles the cell. The softest mode there has 71% of its kinetic energy on Se and 22% on Sc, and moves the atoms mostly across the wavevector.", "The remaining notes are on the crystal's structure and ground state.", "At its size, the gap in r²SCAN is typically 20 to 40% too narrow, by our tests, and can be under half the real one."]}, "run_times": {"this_property": ["r²SCAN single point, 15 runs: from 17 s (14 atoms, 6×6×6 k-mesh) to 7.5 min (28 atoms, 108 k-points) on 4 vCPUs, summing to 58 min.", "r²SCAN DFPT permittivity and Born charges with their ground state (14 atoms, 5×5×5 k-mesh, 7×7×7 k-mesh for the density and further k-points of its own for the field's response): 2.0 min on 4 vCPUs (Intel Xeon 6975P-C).", "phonopy, phonon spectrum and thermal properties from given force constants (14 atoms): 3 s on 4 vCPUs (Intel Xeon).", "phonopy, phonon density of states from given force constants (14 atoms): 2 s on 4 vCPUs (AMD EPYC).", "phonopy, phonon dispersion from given force constants (14 atoms): 1 s on 4 vCPUs (Intel Xeon).", "Together these used 4.0 vCPU-hours."]}}